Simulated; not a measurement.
{"formula": "CuAs2O4", "space_group": "P4_2/mbc", "property": "dielectric response", "method": {"name": "r²SCAN finite displacements for the vibrations and the Born charges, by forces and Berry phases, and HSE06 perturbation theory for the electronic permittivity, at 0 K, in its magnetic order", "program": "dft", "known_error": "In our tests of this method on magnetic insulators in which HSE06 gave a value, most of them with a U, the electronic permittivity was typically 5% from the measured one (12 crystals, whose mean errors reached 10%), and the static one typically 7% (15, many measured at room temperature, whose mean errors reached 21%)."}, "notes": ["Perturbation theory here doesn't take r²SCAN with spin, so the electronic permittivity is HSE06's, on the same structure.", "The indices and the reflectance, at normal incidence, hold well below the gap and above the vibrations, and the polarisability is by Clausius and Mossotti's relation. A single permittivity is a mean over directions, and the single index and the reflectance follow from the mean electronic permittivity. The principal indices are listed lowest first, and the birefringence is their spread.", "Tensors have x along a and y in the plane of a and b, and a Born tensor is that of the atom at its site's listed position, with a row for each direction of the field. An element's sites are numbered in the structure's order.", "The listed frequencies are harmonic, at Γ and transverse, with each degenerate set given once. Stability away from Γ wasn't calculated.", "The remaining notes are on the crystal's structure and ground state.", "r²SCAN can choose the wrong magnetic order, or give one to a crystal that really has none."], "caution": "The crystal's structure or ground state is in some doubt; see the notes after the results.", "structure": {"cell": {"a": 8.683, "c": 5.543}, "sites": [["Cu", "4d", 0, 0.5, 0.25], ["As", "8h", 0.1587, 0.2035, 0], ["O", "8g", 0.2047, 0.7047, 0.25], ["O", "8h", 0.1222, 0.4039, 0]], "relaxed_in": "r²SCAN", "starting_structure": "a measured one from the Crystallography Open Database"}, "values": {"static_permittivity": 7.2, "electronic_permittivity": 3.58, "ionic_permittivity": 3.63, "refractive_index": 1.89, "principal_refractive_indices": [1.822, 1.822, 2.023], "birefringence": 0.201, "reflectance_below_the_gap": 0.095, "electronic_polarisability_Å3_per_formula_unit": 11.5, "static_permittivity_tensor": [[6.06, 0, 0], [0, 6.06, 0], [0, 0, 9.49]], "electronic_permittivity_tensor": [[3.32, 0, 0], [0, 3.32, 0], [0, 0, 4.09]], "born_charges_e": [{"site": "Cu", "mean": 2.02, "tensor": [[1.9, -0.15, 0], [-0.15, 1.9, 0], [0, 0, 2.24]]}, {"site": "As", "mean": 2.73, "tensor": [[2.12, -0.88, 0], [-0.37, 2.42, 0], [0, 0, 3.67]]}, {"site": "O1", "mean": -2.03, "tensor": [[-1.38, -0.23, 0.46], [-0.23, -1.38, -0.46], [1.26, -1.26, -3.34]]}, {"site": "O2", "mean": -1.71, "tensor": [[-1.17, 1.0, 0], [0.29, -2.5, 0], [0, 0, -1.45]]}], "infrared_active_frequencies_cm-1": [67, 79, 84, 131, 172, 175, 250, 269, 380, 412, 487, 501, 510, 588, 705, 749], "permittivity_that_each_adds": [0.31, 0.08, 0.14, 0.08, 0.02, 0.28, 0.07, 0.0, 0.33, 0.02, 1.61, 0.31, 0.03, 0.0, 0.33, 0.02], "other_optical_frequencies_cm-1": [32, 50, 57, 61, 66, 102, 116, 122, 132, 134, 135, 165, 184, 190, 201, 222, 235, 248, 260, 270, 305, 327, 374, 397, 401, 422, 430, 438, 444, 459, 485, 487, 491, 511, 531, 562, 566, 575, 623, 641, 753, 762, 782, 784], "highest_polar_longitudinal_frequency_cm-1": 777}, "measured": ["The measured highest Raman-active phonon that isn't an LO mode is 810 cm⁻¹, a fitted shoulder of a band at 780 cm⁻¹, by Raman spectroscopy, on small, aggregated crystals (Bahfenne et al., American Mineralogist, 2011).", "The measured refractive index is 2.12, for visible light polarised along c (quoted by Mindat).", "The measured refractive index is 1.9, for visible light polarised in the basal plane (quoted by Mindat).", "A measured frequency includes anharmonicity, which a harmonic one leaves out, and a mode that the measurement doesn't see can lie higher.", "An index that is measured with visible or near-infrared light lies above its long-wavelength limit, and the more so the nearer the light is to the gap.", "Measured: highest zone-centre phonon 806.4 cm⁻¹ (tetragonal trippkeite (schafarzikite type), 295 K, Raman spectroscopy).", "Measured: refractive index 1.9 (trippkeite, at 589 nm, in the basal plane)."], "ground_state": {"method": "r²SCAN", "program": "dft", "energy_above_hull_meV_per_atom": 0, "magnetic_order": "ferromagnetic"}, "notes_on_the_results": {"notes": ["Of the 3.63 that the ions add to the mean permittivity, 1.61 comes from the vibration at 487 cm⁻¹ (kinetic energy 85% O and 14% As), 0.33 from that at 380 cm⁻¹ (82% O and 17% As) and 0.33 from that at 705 cm⁻¹ (89% O). The lowest vibration that adds 0.1 or more is at 67 cm⁻¹ (48% As, 30% Cu and 23% O), and adds 0.31. The polar vibrations' mean frequency, weighted by what each adds and taken over inverse squares, is 168 cm⁻¹.", "The lowest optical vibration's kinetic energy is 72% As and 28% O, and the highest one's 90% O and 10% As.", "The structure's symmetry forbids piezoelectricity.", "For comparison, the crystal was relaxed again and calculated wholly in PBEsol, with a U of 7 eV on Cu. Its volume there is 1.2% smaller. That gives a mean electronic permittivity of 4.23 and a static one of 8.53, with the lowest vibration at 26 cm⁻¹. That relaxation, and any run in PBEsol with phonons or Berry phases, count in this record's times, but not in its values.", "The remaining notes are on the crystal's structure and ground state.", "Without a U, the gap in r²SCAN of a compound with moments on an open d shell can be several times too narrow."]}, "run_times": {"this_property": ["r²SCAN finite-difference Γ-point phonons with their ground state (28 atoms, 45 k-points, spin-polarised): 12 min on 16 vCPUs (Intel Xeon).", "r²SCAN single point with Berry-phase polarisation, 14 runs (28 atoms, 96 k-points, spin-polarised): 2.0 to 6.6 min each on 16 vCPUs, summing to 59 min.", "HSE06 single point (28 atoms, 12 k-points, spin-polarised): 52 s on 16 vCPUs (Intel Xeon).", "HSE06 DFPT permittivity and Born charges with their ground state (28 atoms, 12 k-points, spin-polarised): 15 min on 32 vCPUs (AMD EPYC).", "PBEsol+U single point, 2 runs (28 atoms, 24 k-points, spin-polarised): 26 to 29 s each on 4 vCPUs (Intel Xeon).", "PBEsol+U search for the lowest filling of the orbitals (28 atoms, 8 k-points, spin-polarised, light settings): 4.1 min on 4 vCPUs (Intel Xeon).", "PBEsol+U relaxation, 2 runs (28 atoms, spin-polarised): 20 s (90 k-points, 2 steps) and 21 s (24 k-points, 8 steps) on 16 vCPUs (Intel Xeon).", "PBEsol+U single point with band energies, 2 runs (28 atoms, 90 k-points, spin-polarised): 17 s (bands at 6 k-points) and 35 s (bands at 25 k-points) on 16 vCPUs (Intel Xeon).", "PBEsol+U DFPT Γ-point phonons, permittivity and Born charges with their ground state (28 atoms, 54 k-points, 96-point k-mesh for the field's response in a reduced basis, spin-polarised): 29 min on 16 vCPUs (AMD EPYC).", "Together these used 36 vCPU-hours."]}}